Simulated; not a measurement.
{"formula": "BaRhZnIn", "space_group": "R3m", "property": "Bader charges", "method": {"name": "r²SCAN, with Bader's analysis of the density", "program": "our DFT code", "known_error": "In our tests on over 100 crystals, our DFT code's and VASP's mean charges of an element differed by 0.01 e in the median, and by about 0.3 e at most, in perchlorates, where our DFT code's match a calculation with all the electrons."}, "notes": ["A Bader charge is not an oxidation state: in a salt it's usually smaller, and in an alloy it also counts how the atoms share the space.", "Our own script averages the atoms' charges, and gives any maximum of the density on a bond between two like atoms of a non-metal or metalloid to those atoms.", "Electrons between the atoms, as in an electride, count as an atom's unless the density has a maximum there."], "values": {"mean_charges_e": {"Ba": 1.2, "Rh": -1.09, "Zn": -0.01, "In": -0.11}, "mean_basin_volumes_Å3": {"Ba": 30.7, "Rh": 26.6, "Zn": 18.2, "In": 29.3}}, "structure": {"cell": {"a": 4.44, "c": 18.409}, "sites": [["Ba", "3a", 0, 0, 0], ["Rh", "3a", 0, 0, 0.2024], ["Zn", "3a", 0, 0, 0.5371], ["In", "3a", 0, 0, 0.8086]], "relaxed_in": "r²SCAN", "starting_structure": "a calculated one from the Alexandria database"}, "ground_state": {"method": "r²SCAN", "program": "our DFT code", "energy_above_hull_meV_per_atom": 88, "magnetic_order": "none"}, "run_times": {"this_property": ["Our DFT code, r²SCAN single point with Bader charges (4 atoms, 2,646 k-points): 54 s on 4 vCPUs (Intel Xeon)."]}}